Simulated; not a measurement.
{"formula": "Ca2TiReO6", "space_group": "P2_1/m", "property": "magnetic ordering temperature, exchange couplings and magnons", "method": {"name": "r²SCAN linear response, with a classical Monte Carlo", "program": "The DFT code and UppASD 6.0.2", "known_error": "On insulators it came within a fifth of the measured ordering temperature for 10 of 16 in our first test, but within a quarter for only 3 of 11 in a second, where it gave 0.5 to 5 times the measured one."}, "notes": ["The spins are turned slightly, with all the electrons free to relax, and the energy is mapped on E = −Σ J e·e over pairs of unit vectors, so a positive J favours parallel spins.", "The magnons are from linear spin-wave theory without anisotropy.", "The response is on a k-mesh of 54 points, with 412 empty bands and a smearing of 0.05 eV.", "Moments on 4d and 5d elements, here Re, often shrink when they're turned far, which this model leaves out. Of the insulators on which we first tested this response against measurement, only one had such spins.", "The response leaves out the U with which the crystal was relaxed.", "The Curie–Weiss temperature is much rougher than an ordering temperature, and can have the wrong sign where couplings compete.", "A coupling's neighbours are the number of such pairs that an atom of its first site has, on average.", "With the same couplings, quantum spins S would have mean-field and Curie–Weiss temperatures (S + 1)/S times as large as these classical ones.", "The values leave out spin–orbit coupling.", "The remaining notes are on the crystal's structure and ground state.", "With spin–orbit coupling a gap in r²SCAN+U is usually too narrow, so it needn't be nearer the real one than the gap without.", "The magnetic orders were compared without spin–orbit coupling, which is strong on Re, and can change which is lowest.", "r²SCAN+U can choose the wrong magnetic order, or give one to a crystal that really has none."], "caution": "The crystal's structure or ground state is in some doubt; see the notes after the results.", "structure": {"cell": {"a": 5.397, "b": 7.688, "c": 5.521, "beta": 89.99}, "sites": [["Ca", "2e", 0.0119, 0.25, 0.5499], ["Ca", "2e", 0.4916, 0.25, 0.0454], ["Ti", "2a", 0, 0, 0], ["Re", "2d", 0.5, 0, 0.5], ["O", "2e", 0.5814, 0.25, 0.4796], ["O", "2e", 0.9192, 0.25, 0.9769], ["O", "4f", 0.2011, 0.0429, 0.291], ["O", "4f", 0.2929, 0.0422, 0.7966]], "relaxed_in": "r²SCAN+U (U = 1.4 eV on Ti)", "starting_structure": "a calculated one from the Open Quantum Materials Database"}, "values": {"neel_temperature_K": 400, "mean_field_temperature_K": 809, "curie_weiss_temperature_K": -749, "model_keeps_the_order": true, "magnon_bandwidth_meV": 183, "fastest_magnon_speed_km_per_s": 100, "slowest_magnon_speed_km_per_s": 33, "mean_spins_with_what_they_induce_μB": {"Re": 2.47}, "chief_couplings": [{"pair": "Re–Re", "distance_Å": 3.84, "neighbours": 2, "spins": "opposed", "J_meV": -80.9}, {"pair": "Re–Re", "distance_Å": 5.4, "neighbours": 2, "spins": "opposed", "J_meV": -7.3}, {"pair": "Re–Re", "distance_Å": 5.52, "neighbours": 2, "spins": "opposed", "J_meV": -12.2}, {"pair": "Re–Re", "distance_Å": 6.73, "neighbours": 4, "spins": "parallel", "J_meV": -1.4}, {"pair": "Re–Re", "distance_Å": 7.69, "neighbours": 2, "spins": "parallel", "J_meV": 8.3}]}, "ground_state": {"method": "r²SCAN+U", "program": "dft", "energy_above_hull_meV_per_atom": 17, "magnetic_order": "antiferromagnetic"}, "notes_on_the_results": {"notes": ["In this calculation it is an insulator.", "All of one atom's couplings add up to: Re +209 meV. In such a sum each counts as positive where it favours this order. The model fades them out between 7 and 14 Å, and each sum is of the faded ones, though the chief couplings are given whole. In the model, parallel spins lie 201 meV per spin above this order, with the structure held.", "In the model this order is stable against every small turn, so no spiral, canting or other order lies lower.", "The remaining notes are on the crystal's structure and ground state.", "The ground state's band edges weren't searched for again with spin–orbit coupling, so its gap with that may be too wide.", "The crystal has moments on Re, which has no U, and in our tests on such compounds the gap in r²SCAN+U was typically a third of HSE06's."]}, "run_times": {"this_property": ["r²SCAN single point (40 atoms, 36 k-points, spin-polarised, light settings): 15 s on 16 vCPUs (Intel Xeon).", "r²SCAN single point with exchange couplings (40 atoms, 54 k-points, spin-polarised): 16 min on 16 vCPUs (Intel Xeon).", "UppASD, classical Heisenberg Monte Carlo temperature scan with the model's ground state and spin waves (4 spins and 212 couplings per cell, supercells of some thousands of spins): 18 s on 16 vCPUs (AMD EPYC).", "Together these used 4.5 vCPU-hours."]}}